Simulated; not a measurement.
{"formula": "K2BaThS4", "space_group": "P2/m", "property": "refractive index and optical absorption", "method": {"name": "r²SCAN+rVV10 by independent particles, moved to HSE06's gap, without excitons, local fields, phonons or spin–orbit coupling", "program": "dft", "known_error": "In our tests on 54 crystals with direct gaps over 1.2 eV, it missed the refractive index measured below the gap by 3% on average, while Abbe numbers were about a quarter too high, and absorption near the edge was often only half the measured."}, "notes": ["The onsets share the error of HSE06's gap. In our tests on 150 semiconductors to which it gave 1 to 4 eV, HSE06 missed the measured gap by 0.3 eV on average, and was up to about 1 eV too narrow in ionic ones.", "The remaining notes are on the crystal's structure and ground state.", "The gap in r²SCAN+rVV10 is typically 20 to 30% too narrow, by our tests."], "values": {"refractive_index_at_long_wavelengths": 2.1, "electronic_permittivity": 4.4, "refractive_index_at_589_nm": 2.19, "refractive_index_at_589_nm_by_polarisation": {"at 34° from c": 2.1, "along b": 2.22, "at 15° from a": 2.25}, "birefringence_at_long_wavelengths": 0.121, "birefringence_at_589_nm": 0.147, "abbe_number": 15, "onset_of_direct_absorption_at_1_per_μm_eV": 3.72, "onset_above_band_gap_eV": 0.54, "onset_of_direct_absorption_at_10_per_μm_eV": 4.02, "direct_absorption_at_589_nm_per_μm": 0, "efficiency_of_an_ideal_solar_cell_0.5_μm_thick_by_direct_absorption_percent": 1.2}, "structure": {"cell": {"a": 7.662, "b": 4.322, "c": 7.661, "beta": 109.04}, "sites": [["K", "1a", 0, 0, 0], ["K", "1e", 0.5, 0.5, 0], ["Ba", "1f", 0, 0.5, 0.5], ["Th", "1g", 0.5, 0, 0.5], ["S", "2m", 0.2742, 0, 0.7159], ["S", "2n", 0.2869, 0.5, 0.289]], "relaxed_in": "r²SCAN+rVV10", "starting_structure": "a calculated one from the Alexandria database"}, "ground_state": {"method": "r²SCAN+rVV10", "program": "dft", "energy_above_hull_meV_per_atom": 31, "magnetic_order": "none"}, "notes_on_the_results": {"notes": ["Every transition is moved up by 0.54 eV, which makes the least direct gap 3.20 eV, as in HSE06. That is also its band gap, to within 0.02 eV.", "The transition across r²SCAN+rVV10's least direct gap, at Γ, is weak: its Kane energy 2|p|²/m is 0.09 eV, as a mean over polarisations. The first transition at that point whose mean Kane energy is 1 eV or more lies 0.80 eV higher.", "Direct absorption that is under 1 per μm, but can still matter in a thick piece, begins at the least direct gap of 3.20 eV.", "Some polarisation reaches 1 per μm at 3.40 eV, and at 3.88 eV all of them do, a spread of 0.48 eV. The first polarisation lies at 53° from c and the last along b, 90° apart. In between, the strongest absorption falls back to 1.6 per μm, at 3.68 eV.", "Up to 10 eV, the mean ε₂, smoothed by 0.1 eV, has peaks of 4.5 at 4.5 eV, 5.7 at 5.3 eV, 4.5 at 6.8 eV and 6.0 at 8.2 eV.", "Sunlight (AM1.5G) offers 1.1 mA/cm² above the band gap of 3.18 eV, of which a film 500 nm thick on a mirror, with no reflection at its front, absorbs 0.4. With only the radiative loss of a perfect absorber with that gap, a film's efficiency would be 1.2%."]}, "run_times": {"this_property": ["HSE06 single point with band energies (8 atoms, 48 k-points, bands at 4 k-points): 16 s on 16 vCPUs (Intel Xeon).", "r²SCAN+rVV10 single point with independent-particle optics (8 atoms, 80 k-points, 92 bands, k·p interpolation between the k-points): 76 s on 4 vCPUs (Intel Xeon).", "r²SCAN+rVV10 single point with independent-particle optics (8 atoms, 80 k-points, 1 k-point for the optics, 36 empty bands): 28 s on 4 vCPUs (Intel Xeon).", "Together these used 11 vCPU-minutes."]}}